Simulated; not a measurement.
{"formula": "AcThPt2", "space_group": "R-3m", "property": "electric field gradients and quadrupole couplings", "method": {"name": "r²SCAN", "program": "dft", "known_error": "These runs use's own PAW data, which differ from the ground state's."}, "notes": ["The gradients are for atoms at rest. Vzz is the tensor's principal value of largest size. A coupling is the size of eQVzz/h, for the isotope's tabulated quadrupole moment Q (Stone, IAEA, INDC(NDS)-0833, 2021).", "Spin–orbit coupling is left out, which can move the gradients at and beside Th and Pt. In our tests it moved some heavy elements' by next to nothing, and Bi's in Bi₂Se₃ by over half."], "caution": "Some of these results are doubtful; see the notes after them.", "values": {"sites": {"Ac": {"Vzz_1e21_V_per_m2": -5.29, "asymmetry": 0.0}, "Th": {"Vzz_1e21_V_per_m2": 4.1, "asymmetry": 0.0, "isotope": "229Th", "quadrupole_coupling_size_MHz": 308, "highest_NQR_line_MHz": 92.4}, "Pt": {"Vzz_1e21_V_per_m2": -0.19, "asymmetry": 0.0, "Vzz_axis": "along c"}}}, "structure": {"cell": {"a": 4.272, "c": 21.164}, "sites": [["Ac", "3a", 0, 0, 0], ["Th", "3b", 0, 0, 0.5], ["Pt", "6c", 0, 0, 0.2427]], "relaxed_in": "r²SCAN", "starting_structure": "a calculated one from the Alexandria database"}, "ground_state": {"method": "r²SCAN", "program": "dft", "energy_above_hull_meV_per_atom": 0, "magnetic_order": "none"}, "notes_on_the_results": {"notes": ["At Pt, a coarser mesh of k-points changes the gradient by 6%.", "By Löwdin's projections in the DFT code, Pt's d orbitals hold 8.95 electrons, and dxy + dx²−y² − (dxz + dyz)/2 − dz² is 0.00, with z along the axis of Vzz. These counts move charge from anions to cations, so they compare only between sites with like neighbours, and to about 0.03 electron. A positive imbalance makes Vzz more positive, but uneven p orbitals, which aren't counted, often outweigh it.", "The gradient at Pt is what is left of large parts that cancel.", "At Ac and Th, a coarser mesh of k-points may change the gradient by up to a quarter, or by 0.04 × 10²¹ V/m² where it is small.", "We haven't compared a gradient at Ac, Th and Pt with measurement, so the known error doesn't cover it."]}, "run_times": {"this_property": ["r²SCAN single point with electric field gradients (4 atoms, 8,788 k-points): 2.4 min on 4 vCPUs (Intel Xeon).", "r²SCAN single point with electric field gradients on a coarser k-mesh as a check (4 atoms, 4,000 k-points): 47 s on 4 vCPUs (Intel Xeon).", "r²SCAN single point (4 atoms, 2,048 k-points): 39 s on 4 vCPUs (Intel Xeon).", "Together these used 15 vCPU-minutes."]}}